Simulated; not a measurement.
{"material": "amorphous SiO₂/largely crystalline HfO₂ with an oxide layer of 50% Al and 50% Ce, at 10.9×10¹⁴ cations/cm²", "family": "thinner and thicker dipole layers between amorphous silica and largely crystalline hafnia", "design": {"dopant": "Al", "codopant": "Ce", "share": 50, "cations": 12}, "added_cations_1e14_per_cm2": {"Al": 5.44, "Ce": 5.44}, "method": "Learned potentials made this structure. NEP89 quenched the two films, and PET-MAD relaxed them, and then, with every mass set to 25 u, melted the middle of the stack at 5000 K, held it at 3200 K for 4.5 ps, cooled it to 1400 K in 9 ps and then to 100 K, and relaxed it. r²SCAN at 500 eV (PAW, Γ point, dipole correction) then relaxed it for up to 12 steps, towards 0.12 eV/Å. Atoms tagged 0 stayed where the potentials put them, and those tagged 2 moved as one body. The undoped stacks' and crystalline oxides' values were calculated beforehand in the DFT code, with the same PAW files. A threshold shift is the vacuum step of a blank, which is the same stack with a layer of HfO₂, less this stack's. The blank's layer has as many cations as this one. What HSE06 adds to the blank is taken from a blank with eight. No cell was tested for whether bonds still join the silica to the hafnia.", "check_against_measurements": "At this dose the method failed its check. With La, Al and Y, mean shifts from the blank were 0.37 V off, where predicting no shift gives 0.29, though the three came out in the measured order. From the stack with no layer, which wasn't the check's zero, they were 0.20 V off. The measured values were interpolated or scaled from other doses, and the other elements and quantities are unchecked at this one. Measured with Al alone, in other stacks: +40 mV for each 10¹⁴/cm² (Suarez-Segovia et al., IEEE Electron Device Letters), and +0.12 V for 0.56 nm of its oxide (Zheng et al., IEEE Transactions on Electron Devices, 2022). No measured shift was compared for Ce.", "limits": "There is no silicon channel, gate metal or fixed charge, and the layer was put at the interface by hand. The potentials have no explicit long-range electrostatics. PET-MAD's energies favour large dipoles more than r²SCAN's do, so it probably exaggerates differences between layers. The slab's free faces can set its gap. The melt's height is fixed by an assumed volume for each oxide, which the added thickness mostly repeats.", "note": "This is one small glass. Its step scatters from glass to glass by 0.6 to 1.2 V, depending on the layer, so only the mean of many is a prediction. A state's shares are as the DFT code divides it among the atoms, and another division would give other shares.", "zero_of_the_shifts": "The blank only adds HfO₂ to HfO₂, which should shift nothing, yet its vacuum step lies 0.41 ± 0.05 V from that of the stack with no layer, for an unknown cause. So the zero of these shifts is unsure by about that much, and those from the blank were mostly more negative than the measured ones.", "threshold_shift_of_all_cells_V": {"mean": -0.475, "standard_error": 0.065, "cells": 122, "mean_from_the_stack_with_no_layer": -0.058}, "r2SCAN": {"vacuum_step_hafnia_less_silica_eV": -2.155, "slab_gap_eV": 1.581, "highest_filled_state_shares": {"O": 0.94, "Si": 0.03, "Hf": 0.0, "Al": 0.01, "Ce": 0.02}, "lowest_empty_state_shares": {"O": 0.03, "Si": 0.0, "Hf": 0.0, "Al": 0.0, "Ce": 0.96}, "threshold_shift_V": 0.309, "largest_force_left_eV_per_angstrom": 0.562, "dopants": {"Al": {"effective_coordination_number": 3.93, "oxygen_bond_angstrom": 1.782, "share_of_its_oxygens_on_Si": 0.5, "share_of_its_oxygens_on_Hf": 0.32}, "Ce": {"effective_coordination_number": 4.08, "oxygen_bond_angstrom": 2.177, "share_of_its_oxygens_on_Si": 0.52, "share_of_its_oxygens_on_Hf": 0.22}}, "Si_O_Si_bridges": 38, "oxygens_on_one_Si": 20, "O_O_bonds": 0}, "structure_from_the_learned_potentials": {"cell_angstrom": [10.5, 10.5, 30.0], "elements": "O O Si O O O O Si Si O O Si O O O Si O O Si Si Si O O Si O O O Si O O Si Si O O O O O Si Si O O O Si Si O O Si O O Si O O O O O O O O O Si O Si Si O O O O Si Si O O Si O Hf O Hf O Hf Hf O O Hf Hf O O O O Hf O O O O O O O Hf O Hf O Hf O Hf O O Hf O O Hf O O O Hf O Hf O O O O O Hf O O O Hf O O O O Hf Hf O Hf Hf Hf O O O Hf O O O O O Hf O Al O O Ce Al Al O O O Ce Ce O O O Ce O Al O O O O Al O O O Al Ce O Ce O O O", "tags": "011101000101001110010010000011001100010010101110111010100001101011110111112211121121222211222112111112122111222222221111121112121221121222211222111111111111111111111111111111111", "positions_angstrom": [[2.293, 9.936, 7.087], [7.153, 0.083, 10.338], [8.054, 9.129, 16.981], [0.603, 4.9, 13.446], [10.026, 10.475, 7.292], [7.851, 7.911, 10.235], [7.614, 9.796, 5.983], [3.198, 8.731, 6.493], [0.568, 2.601, 8.56], [7.663, 5.758, 15.49], [9.346, 1.275, 5.195], [7.175, 9.162, 11.114], [1.461, 1.271, 8.568], [9.196, 4.045, 5.327], [7.113, 7.963, 17.727], [3.011, 4.09, 9.605], [5.2, 4.163, 12.319], [6.15, 9.936, 8.139], [1.002, 10.329, 7.987], [7.702, 4.511, 14.445], [3.392, 6.002, 7.369], [3.493, 7.612, 7.646], [7.538, 5.125, 12.962], [0.441, 7.893, 5.692], [5.853, 1.203, 6.177], [0.282, 7.858, 7.334], [1.754, 5.787, 7.435], [6.083, 5.442, 6.634], [6.479, 5.438, 10.588], [4.584, 0.356, 10.164], [0.398, 6.431, 8.144], [9.341, 2.633, 6.116], [7.622, 3.103, 11.277], [3.614, 2.784, 10.229], [2.081, 8.043, 5.42], [0.166, 2.857, 7.018], [4.703, 9.292, 6.011], [4.229, 8.304, 12.114], [6.062, 10.117, 6.523], [10.09, 9.16, 5.111], [3.138, 10.054, 17.242], [6.029, 2.026, 8.638], [1.848, 5.427, 14.415], [9.2, 10.286, 5.887], [1.055, 9.442, 9.367], [1.473, 3.818, 9.138], [1.64, 9.484, 10.894], [9.614, 5.577, 7.549], [2.023, 0.462, 11.37], [3.916, 5.219, 12.21], [9.799, 2.54, 9.644], [6.267, 6.156, 8.077], [2.021, 6.993, 14.337], [4.55, 5.86, 6.168], [0.984, 2.645, 14.743], [10.116, 6.56, 5.181], [7.469, 5.895, 5.861], [5.995, 3.833, 6.638], [8.076, 2.392, 7.096], [5.923, 0.538, 9.346], [10.062, 3.011, 17.322], [9.087, 5.544, 5.972], [9.261, 3.246, 11.008], [3.85, 4.76, 8.339], [0.443, 8.844, 11.85], [2.963, 8.505, 11.11], [3.028, 5.166, 10.869], [10.461, 3.393, 13.75], [6.465, 2.39, 7.12], [10.043, 2.662, 12.358], [0.403, 6.676, 9.713], [6.737, 4.398, 11.732], [1.382, 4.954, 18.811], [8.072, 0.715, 20.775], [4.63, 0.56, 22.879], [8.123, 1.822, 24.458], [1.291, 9.951, 19.299], [1.16, 6.071, 20.587], [2.873, 3.326, 19.377], [6.368, 2.973, 24.887], [1.023, 7.418, 18.946], [6.259, 8.65, 19.498], [9.869, 4.408, 23.356], [8.086, 2.038, 19.03], [4.63, 5.81, 22.874], [9.876, 0.532, 24.832], [1.119, 0.565, 22.875], [4.624, 7.07, 24.455], [2.987, 2.026, 20.952], [4.595, 9.754, 19.319], [9.878, 8.223, 24.885], [8.126, 8.538, 23.072], [4.627, 8.537, 23.067], [6.498, 7.099, 20.744], [6.334, 4.598, 21.193], [4.623, 1.822, 24.458], [6.279, 9.871, 21.269], [4.565, 6.034, 20.656], [8.084, 9.595, 19.588], [6.386, 3.312, 19.451], [8.085, 9.331, 12.422], [1.12, 1.823, 24.457], [9.742, 1.884, 20.916], [1.119, 3.289, 23.066], [1.122, 7.073, 24.452], [2.871, 10.026, 21.307], [1.102, 2.377, 19.45], [9.765, 3.248, 19.368], [6.379, 0.532, 24.83], [4.622, 3.284, 23.063], [2.872, 5.78, 24.817], [9.875, 9.66, 23.359], [8.118, 5.816, 22.875], [2.871, 4.403, 23.353], [8.12, 3.288, 23.068], [1.114, 5.813, 22.872], [6.314, 1.851, 20.858], [2.824, 4.705, 21.079], [9.683, 7.152, 20.577], [10.074, 8.851, 19.427], [4.738, 7.237, 18.896], [2.873, 8.22, 24.883], [2.571, 2.596, 17.283], [4.543, 0.677, 20.78], [9.992, 4.642, 21.089], [6.373, 5.78, 24.831], [2.884, 7.224, 20.637], [6.373, 8.222, 24.889], [2.896, 8.568, 18.774], [6.378, 9.655, 23.361], [8.13, 0.565, 22.877], [1.196, 0.821, 20.817], [8.153, 5.875, 20.828], [6.371, 4.407, 23.358], [9.144, 3.776, 14.644], [9.87, 2.974, 24.885], [2.873, 0.531, 24.826], [8.124, 7.07, 24.459], [2.872, 2.972, 24.883], [4.745, 1.42, 15.916], [9.988, 9.927, 21.222], [1.125, 8.54, 23.061], [9.869, 5.781, 24.827], [2.876, 9.656, 23.358], [4.067, 1.692, 12.835], [3.529, 1.322, 11.151], [7.228, 0.021, 17.05], [5.665, 8.623, 11.401], [9.63, 9.744, 13.807], [6.891, 6.662, 9.533], [3.77, 1.224, 17.346], [0.96, 9.764, 14.798], [10.18, 6.54, 16.635], [8.086, 4.643, 19.274], [2.74, 8.873, 15.234], [7.923, 1.972, 16.448], [9.555, 9.269, 17.575], [4.665, 5.033, 15.797], [4.027, 9.063, 13.525], [10.027, 6.785, 11.684], [8.318, 8.55, 15.479], [9.065, 6.928, 15.405], [8.845, 0.923, 14.969], [6.699, 3.276, 14.7], [9.489, 4.844, 11.0], [4.393, 6.711, 12.453], [1.207, 6.261, 17.386], [1.661, 4.9, 15.982], [2.618, 7.42, 17.086], [6.518, 3.569, 17.436], [1.105, 3.177, 16.442], [4.479, 2.804, 14.422], [4.492, 1.926, 18.897], [5.778, 5.706, 17.139], [4.66, 4.599, 19.163], [3.097, 4.697, 13.565], [9.606, 7.242, 13.725]]}, "structure_after_r2SCAN": {"cell_angstrom": [10.5, 10.5, 30.0], "elements": "O O Si O O O O Si Si O O Si O O O Si O O Si Si Si O O Si O O O Si O O Si Si O O O O O Si Si O O O Si Si O O Si O O Si O O O O O O O O O Si O Si Si O O O O Si Si O O Si O Hf O Hf O Hf Hf O O Hf Hf O O O O Hf O O O O O O O Hf O Hf O Hf O Hf O O Hf O O Hf O O O Hf O Hf O O O O O Hf O O O Hf O O O O Hf Hf O Hf Hf Hf O O O Hf O O O O O Hf O Al O O Ce Al Al O O O Ce Ce O O O Ce O Al O O O O Al O O O Al Ce O Ce O O O", "tags": "011101000101001110010010000011001100010010101110111010100001101011110111112211121121222211222112111112122111222222221111121112121221121222211222111111111111111111111111111111111", "positions_angstrom": [[2.293, 9.936, 7.087], [7.3, 0.106, 10.276], [8.307, 8.957, 16.735], [0.812, 4.71, 13.281], [10.026, 10.475, 7.292], [8.082, 7.984, 9.809], [7.614, 9.796, 5.983], [3.198, 8.731, 6.493], [0.568, 2.601, 8.56], [7.961, 5.591, 15.366], [9.346, 1.275, 5.195], [7.406, 9.099, 10.811], [1.461, 1.271, 8.568], [9.196, 4.045, 5.327], [7.465, 7.717, 17.486], [3.004, 4.037, 9.558], [5.391, 4.148, 12.073], [6.15, 9.936, 8.139], [1.002, 10.329, 7.987], [7.957, 4.368, 14.296], [3.392, 6.002, 7.369], [3.493, 7.612, 7.646], [7.738, 5.075, 12.873], [0.441, 7.893, 5.692], [5.853, 1.203, 6.177], [0.282, 7.858, 7.334], [1.754, 5.787, 7.435], [6.083, 5.442, 6.634], [6.978, 5.59, 10.552], [4.745, 0.319, 10.293], [0.398, 6.431, 8.144], [9.341, 2.633, 6.116], [7.726, 3.048, 11.199], [3.572, 2.693, 10.145], [2.081, 8.043, 5.42], [0.166, 2.857, 7.018], [4.703, 9.292, 6.011], [4.432, 8.212, 11.726], [6.062, 10.117, 6.523], [10.09, 9.16, 5.111], [3.456, 9.904, 16.875], [6.029, 2.026, 8.638], [2.03, 5.321, 14.184], [9.2, 10.286, 5.887], [1.054, 9.412, 9.332], [1.447, 3.822, 9.148], [1.731, 9.359, 10.803], [9.614, 5.577, 7.549], [2.128, 0.306, 11.357], [4.091, 5.167, 12.04], [9.785, 2.425, 9.565], [6.267, 6.156, 8.077], [2.204, 6.893, 14.104], [4.55, 5.86, 6.168], [1.206, 2.432, 14.529], [10.116, 6.56, 5.181], [7.469, 5.895, 5.861], [5.995, 3.833, 6.638], [8.076, 2.392, 7.096], [5.996, 0.548, 9.348], [10.344, 2.844, 17.055], [9.087, 5.544, 5.972], [9.358, 3.142, 10.938], [3.85, 4.76, 8.339], [0.558, 8.694, 11.759], [3.084, 8.394, 10.845], [3.089, 5.115, 10.8], [10.679, 3.221, 13.578], [6.465, 2.39, 7.12], [10.177, 2.486, 12.222], [0.47, 6.666, 9.707], [6.944, 4.417, 11.595], [1.738, 4.824, 18.5], [8.36, 0.538, 20.443], [4.928, 0.388, 22.542], [8.42, 1.65, 24.121], [1.59, 9.82, 18.942], [1.461, 5.917, 20.276], [3.165, 3.178, 19.086], [6.666, 2.801, 24.55], [1.351, 7.281, 18.647], [6.542, 8.494, 19.188], [10.166, 4.236, 23.018], [8.336, 1.856, 18.721], [4.928, 5.638, 22.536], [10.173, 0.36, 24.495], [1.417, 0.394, 22.537], [4.922, 6.898, 24.118], [3.279, 1.86, 20.643], [4.891, 9.618, 18.964], [10.176, 8.051, 24.548], [8.424, 8.366, 22.734], [4.925, 8.365, 22.729], [6.787, 6.913, 20.398], [6.644, 4.42, 20.877], [4.921, 1.65, 24.121], [6.556, 9.688, 20.931], [4.85, 5.884, 20.352], [8.384, 9.397, 19.296], [6.66, 3.141, 19.181], [8.199, 8.974, 12.188], [1.418, 1.651, 24.119], [10.031, 1.697, 20.582], [1.417, 3.118, 22.728], [1.42, 6.901, 24.114], [3.164, 9.848, 20.963], [1.396, 2.243, 19.142], [10.023, 3.067, 19.051], [6.677, 0.36, 24.492], [4.92, 3.112, 22.726], [3.17, 5.608, 24.48], [10.173, 9.488, 23.021], [8.416, 5.644, 22.537], [3.169, 4.231, 23.015], [8.418, 3.117, 22.73], [1.412, 5.641, 22.534], [6.6, 1.672, 20.574], [3.121, 4.534, 20.77], [9.98, 6.983, 20.226], [10.386, 8.695, 19.088], [5.024, 7.094, 18.571], [3.17, 8.048, 24.546], [2.907, 2.422, 16.94], [4.826, 0.508, 20.458], [10.278, 4.474, 20.754], [6.671, 5.609, 24.494], [3.187, 7.056, 20.33], [6.67, 8.05, 24.551], [3.195, 8.436, 18.425], [6.676, 9.484, 23.023], [8.428, 0.393, 22.539], [1.488, 0.662, 20.481], [8.462, 5.716, 20.492], [6.669, 4.235, 23.02], [9.366, 3.593, 14.487], [10.168, 2.802, 24.548], [3.17, 0.359, 24.488], [8.422, 6.898, 24.122], [3.169, 2.8, 24.546], [5.204, 1.325, 15.726], [10.3, 9.748, 20.881], [1.423, 8.368, 22.724], [10.167, 5.61, 24.49], [3.174, 9.484, 23.021], [4.048, 1.75, 12.798], [3.559, 1.276, 11.132], [7.381, -0.223, 16.85], [5.858, 8.321, 10.775], [9.87, 9.548, 13.605], [6.694, 6.926, 9.508], [4.118, 1.051, 17.058], [1.233, 9.614, 14.585], [10.459, 6.399, 16.428], [8.358, 4.476, 18.943], [3.04, 8.744, 14.874], [8.034, 1.751, 16.171], [9.824, 9.182, 17.256], [4.976, 5.036, 15.529], [4.379, 9.028, 13.111], [9.688, 6.776, 11.408], [8.53, 8.375, 15.234], [9.333, 6.772, 15.217], [9.006, 0.709, 14.723], [6.92, 3.158, 14.485], [9.68, 4.708, 10.954], [4.622, 6.656, 12.189], [1.52, 6.127, 17.105], [1.936, 4.744, 15.74], [2.914, 7.293, 16.755], [6.766, 3.424, 17.161], [1.382, 3.0, 16.194], [4.689, 2.806, 14.339], [4.787, 1.776, 18.61], [6.104, 5.586, 16.924], [4.959, 4.452, 18.872], [3.338, 4.652, 13.411], [9.857, 7.088, 13.558]]}, "run_times": ["melt and quench of 2 cells with the learned potential PET-MAD, 64 runs (177 atoms): 2,208 to 4,843 s each on 4 vCPUs (AMD EPYC, Intel Xeon).", "r²SCAN relaxation, 127 runs (177 atoms): 506 to 12,526 s each on 16 vCPUs (AMD EPYC, Intel Xeon).", "HSE06 single point, 4 runs (177 atoms): 598 to 713 s each on 16 vCPUs (AMD EPYC).", "r²SCAN relaxation, with no result as it passed its time limit: 21,604 s on 16 vCPUs (AMD EPYC)."]}